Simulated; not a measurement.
{"formula": "Sc2MgRh4In", "space_group": "P4/mmm", "property": "Bader charges", "method": {"name": "r²SCAN, with Bader's analysis of the density", "program": "our DFT code", "known_error": "In our tests on over 100 crystals, our DFT code's and VASP's mean charges of an element differed by 0.01 e in the median, and by about 0.3 e at most, in perchlorates, where our DFT code's match a calculation with all the electrons."}, "notes": ["A Bader charge is not an oxidation state: in a salt it's usually smaller, and in an alloy it also counts how the atoms share the space.", "Our own script averages the atoms' charges, and gives any maximum of the density on a bond between two like atoms of a non-metal or metalloid to those atoms.", "Electrons between the atoms, as in an electride, count as an atom's unless the density has a maximum there."], "structure": {"cell": {"a": 4.487, "c": 6.353}, "sites": [["Sc", "1a", 0, 0, 0], ["Sc", "1d", 0.5, 0.5, 0.5], ["Mg", "1b", 0, 0, 0.5], ["Rh", "4i", 0, 0.5, 0.2536], ["In", "1c", 0.5, 0.5, 0]], "relaxed_in": "r²SCAN", "starting_structure": "a calculated one from the Open Quantum Materials Database"}, "values": {"mean_charges_e": {"Sc": 1.59, "Mg": 1.58, "Rh": -1.3, "In": 0.44}, "mean_basin_volumes_Å3": {"Sc": 9.8, "Mg": 5.3, "Rh": 21.8, "In": 15.8}}, "ground_state": {"method": "r²SCAN", "program": "our DFT code", "energy_above_hull_meV_per_atom": 0, "magnetic_order": "none"}, "run_times": {"this_property": ["Our DFT code, r²SCAN single point with Bader charges (8 atoms, 720 k-points): 29 s on 4 vCPUs (AMD EPYC)."]}}